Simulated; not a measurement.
{"material": "amorphous SiO₂/largely crystalline HfO₂ with an oxide layer of 75% Sc and 25% Zr", "family": "dipole layers between amorphous silica and largely crystalline hafnia", "design": {"dopant": "Sc", "codopant": "Zr", "share": 25}, "added_cations_1e14_per_cm2": {"Sc": 5.44, "Zr": 1.81}, "method": "Learned potentials made this structure. NEP89 quenched the two films, and PET-MAD relaxed them, and then, with every mass set to 25 u, melted the middle of the stack at 5000 K, held it at 3200 K for 4.5 ps, cooled it to 1400 K in 9 ps and then to 100 K, and relaxed it. r²SCAN at 500 eV (PAW, Γ point, dipole correction) then relaxed it for up to 12 steps, towards 0.12 eV/Å. Atoms tagged 0 stayed where the potentials put them, and those tagged 2 moved as one body. The undoped stacks' and crystalline oxides' values were calculated beforehand in the DFT code, with the same PAW files. A threshold shift is the vacuum step of a blank, which is the same stack with a layer of HfO₂, less this stack's.", "check_against_measurements": "This method missed its check: for six elements, differences between mean shifts were 0.32 V off, where 0.25 was allowed and predicting no change gives 0.44. That supports a large change's direction, and not its size. The other quantities are unchecked. Measured with Sc alone, in other stacks: −0.05 V for a whole film of its oxide, with fixed charge taken out (Adachi et al., ECS Transactions 11(4), 157, 2007). No measured shift was compared for Zr.", "limits": "There is no silicon channel, gate metal or fixed charge, and the layer was put at the interface by hand. The potentials have no explicit long-range electrostatics. PET-MAD's energies favour large dipoles more than r²SCAN's do, so it probably exaggerates differences between layers. The slab's free faces can set its gap. The melt's height is fixed by an assumed volume for each oxide, which the added thickness mostly repeats.", "note": "This is one small glass. Its step scatters from glass to glass by 0.6 to 1.2 V, depending on the layer, so only the mean of many is a prediction. A state's shares are as the DFT code divides it among the atoms, and another division would give other shares.", "zero_of_the_shifts": "The blank only adds HfO₂ to HfO₂, which should shift nothing, yet its vacuum step lies 0.26 ± 0.05 V from that of the stack with no layer, for an unknown cause. So the zero of these shifts is unsure by about that much, and those from the blank were mostly more negative than the measured ones. This layer's mean shift is negative from the blank and positive from the stack with no layer, so the calculation doesn't show which way it moves a threshold.", "threshold_shift_of_all_cells_V": {"mean": -0.124, "standard_error": 0.065, "cells": 127, "mean_from_the_stack_with_no_layer": 0.14}, "r2SCAN": {"vacuum_step_hafnia_less_silica_eV": -0.662, "slab_gap_eV": 4.483, "highest_filled_state_shares": {"Si": 0.0, "O": 0.95, "Hf": 0.05, "Sc": 0.0, "Zr": 0.0}, "lowest_empty_state_shares": {"Si": 0.03, "O": 0.4, "Hf": 0.19, "Sc": 0.21, "Zr": 0.17}, "threshold_shift_V": -0.3, "largest_force_left_eV_per_angstrom": 0.154, "dopants": {"Sc": {"effective_coordination_number": 5.28, "oxygen_bond_angstrom": 2.106, "share_of_its_oxygens_on_Si": 0.38, "share_of_its_oxygens_on_Hf": 0.69}, "Zr": {"effective_coordination_number": 4.22, "oxygen_bond_angstrom": 2.036, "share_of_its_oxygens_on_Si": 0.67, "share_of_its_oxygens_on_Hf": 0.33}}, "Si_O_Si_bridges": 40, "oxygens_on_one_Si": 16, "O_O_bonds": 0}, "structure_from_the_learned_potentials": {"cell_angstrom": [10.5, 10.5, 29.0], "elements": "Si O Si O O Si Si O Si O O O O Si O Si O O O O Si O Si O O Si Si Si O O O O Si O O Si O O O Si O O O Si O Si O O O O O O O Si Si O O O O O O O Si Si Si O Si O O Si O O Hf Hf Hf Hf Hf O O O Hf Hf O Hf Hf O O O O O O Hf O O O O O O Hf Hf O Hf O O O O O O Hf O O O Hf O Hf O Hf Hf O O O O O Hf O Hf O O O O O Hf Hf O Hf Hf O O O O O O O O O O Sc O Sc O O Zr O O Sc O Sc Sc Zr O Sc O O O O", "tags": "111100101001000000000101111000010101001010100010101100110001111111110011222122222111221121121212111112121112121222121121221212121221122121112122111111111111111111111", "positions_angstrom": [[6.939, 4.786, 9.167], [3.772, 4.368, 11.621], [1.304, 0.484, 12.068], [1.908, 9.625, 12.767], [0.617, 8.298, 5.89], [5.634, 7.336, 8.571], [3.714, 9.59, 15.874], [6.863, 6.361, 9.021], [9.69, 7.61, 10.964], [8.092, 10.269, 7.967], [0.619, 5.64, 6.026], [5.006, 7.876, 9.933], [3.835, 1.949, 5.4], [0.667, 4.243, 6.856], [4.625, 6.351, 7.745], [8.202, 0.136, 6.372], [4.425, 3.103, 7.642], [7.179, 9.641, 5.56], [0.771, 4.534, 8.455], [8.822, 2.155, 8.601], [4.677, 1.736, 8.48], [5.434, 4.374, 9.587], [8.435, 2.931, 7.234], [2.57, 8.846, 9.86], [6.118, 3.128, 11.738], [2.807, 5.693, 11.717], [4.851, 3.458, 10.766], [1.352, 7.004, 6.486], [7.817, 1.752, 6.249], [5.42, 7.312, 5.399], [9.778, 3.491, 6.534], [10.394, 8.853, 10.216], [3.579, 0.453, 6.043], [8.975, 2.915, 11.922], [2.006, 3.444, 6.424], [3.811, 8.476, 10.844], [9.753, 10.49, 5.892], [1.272, 7.04, 8.12], [3.374, 7.235, 11.888], [5.799, 8.831, 5.965], [4.587, 9.639, 11.657], [2.869, 7.014, 5.938], [2.746, 8.372, 15.348], [7.788, 0.97, 9.015], [6.238, 1.427, 8.804], [0.658, 9.84, 6.388], [7.862, 4.539, 10.464], [2.009, 0.063, 5.833], [9.921, 6.367, 9.917], [0.725, 9.852, 7.997], [7.832, 0.371, 10.504], [8.363, 1.816, 14.136], [3.978, 0.544, 7.621], [3.627, 3.347, 6.246], [7.306, 5.062, 14.848], [1.307, 0.47, 10.438], [5.976, 8.555, 7.558], [4.214, 4.76, 5.647], [7.401, 4.099, 7.757], [2.059, 5.438, 13.15], [10.496, 7.285, 12.352], [4.164, 2.152, 10.031], [7.608, 3.807, 11.887], [0.821, 5.94, 9.236], [9.592, 2.063, 13.127], [2.266, 1.669, 12.601], [1.142, 9.612, 9.552], [7.619, 4.68, 13.251], [4.566, 9.791, 5.482], [4.319, 6.324, 6.142], [10.285, 0.716, 12.592], [1.93, 5.74, 10.384], [6.863, 4.374, 22.07], [9.45, 2.62, 23.168], [4.2, 9.623, 23.161], [2.596, 4.442, 18.159], [9.453, 9.62, 23.166], [8.304, 0.874, 23.594], [5.454, 6.121, 21.585], [2.732, 6.122, 21.781], [1.616, 4.373, 22.072], [7.84, 4.443, 18.281], [4.051, 7.92, 19.65], [10.483, 2.646, 19.459], [9.45, 6.119, 23.167], [5.494, 4.376, 23.544], [9.379, 8.148, 19.275], [8.207, 4.171, 15.92], [0.244, 7.875, 23.534], [6.589, 4.343, 19.944], [9.1, 2.72, 17.881], [1.617, 7.874, 22.064], [6.941, 9.576, 17.912], [8.302, 4.373, 23.596], [2.662, 3.963, 15.732], [0.243, 4.369, 23.542], [4.037, 2.553, 14.019], [1.363, 0.958, 19.917], [2.727, 7.762, 18.212], [2.563, 0.984, 18.038], [6.57, 2.73, 18.004], [6.866, 7.868, 22.066], [6.579, 0.912, 19.923], [2.73, 2.625, 21.784], [6.651, 7.823, 19.913], [3.787, 6.054, 17.828], [8.447, 0.696, 16.303], [0.205, 2.615, 21.586], [5.18, 2.641, 19.478], [7.984, 6.119, 21.774], [6.528, 6.053, 17.954], [5.451, 2.631, 21.585], [6.867, 0.873, 22.066], [2.729, 9.624, 21.773], [0.211, 9.638, 19.529], [5.493, 0.875, 23.533], [7.731, 0.982, 18.187], [7.675, 7.69, 18.24], [8.304, 7.866, 23.594], [9.321, 4.376, 19.724], [7.979, 2.625, 21.779], [3.053, 7.877, 23.591], [9.383, 0.689, 19.313], [4.2, 2.625, 23.171], [1.358, 7.823, 19.918], [1.614, 0.873, 22.067], [10.434, 8.114, 14.781], [3.053, 0.872, 23.592], [1.309, 6.133, 17.935], [0.202, 9.624, 21.58], [5.494, 7.874, 23.537], [6.972, 0.376, 14.769], [4.718, 3.119, 15.822], [3.053, 4.376, 23.601], [4.202, 6.124, 23.17], [10.454, 6.151, 19.406], [5.452, 9.619, 21.578], [4.856, 9.861, 14.738], [0.169, 2.834, 14.156], [3.979, 4.298, 19.673], [0.209, 6.118, 21.587], [1.292, 2.61, 17.883], [0.244, 0.868, 23.54], [7.976, 9.62, 21.784], [9.023, 6.115, 17.946], [2.949, 0.532, 16.089], [6.915, 9.73, 11.786], [1.562, 9.63, 18.039], [9.306, 2.513, 15.877], [5.785, 4.657, 15.231], [5.838, 1.545, 15.862], [1.498, 7.888, 13.792], [1.322, 4.357, 19.846], [7.716, 6.608, 14.944], [5.136, 6.068, 19.485], [7.689, 9.326, 13.686], [5.298, 9.562, 19.433], [4.203, 0.569, 13.179], [2.229, 3.454, 13.908], [8.206, 7.954, 11.511], [8.791, 7.7, 13.707], [4.161, 9.123, 17.379], [4.102, 0.799, 19.296], [6.139, 0.752, 12.951], [3.888, 2.776, 17.701]]}, "structure_after_r2SCAN": {"cell_angstrom": [10.5, 10.5, 29.0], "elements": "Si O Si O O Si Si O Si O O O O Si O Si O O O O Si O Si O O Si Si Si O O O O Si O O Si O O O Si O O O Si O Si O O O O O O O Si Si O O O O O O O Si Si Si O Si O O Si O O Hf Hf Hf Hf Hf O O O Hf Hf O Hf Hf O O O O O O Hf O O O O O O Hf Hf O Hf O O O O O O Hf O O O Hf O Hf O Hf Hf O O O O O Hf O Hf O O O O O Hf Hf O Hf Hf O O O O O O O O O O Sc O Sc O O Zr O O Sc O Sc Sc Zr O Sc O O O O", "tags": "111100101001000000000101111000010101001010100010101100110001111111110011222122222111221121121212111112121112121222121121221212121221122121112122111111111111111111111", "positions_angstrom": [[6.921, 4.787, 9.157], [3.679, 4.293, 11.606], [1.222, 0.3, 12.078], [1.59, 9.344, 12.716], [0.617, 8.298, 5.89], [5.634, 7.336, 8.571], [3.411, 9.314, 15.615], [6.863, 6.361, 9.021], [9.556, 7.533, 10.855], [8.092, 10.269, 7.967], [0.619, 5.64, 6.026], [5.046, 7.937, 9.919], [3.835, 1.949, 5.4], [0.667, 4.243, 6.856], [4.625, 6.351, 7.745], [8.202, 0.136, 6.372], [4.425, 3.103, 7.642], [7.179, 9.641, 5.56], [0.771, 4.534, 8.455], [8.822, 2.155, 8.601], [4.677, 1.736, 8.48], [5.42, 4.379, 9.613], [8.435, 2.931, 7.234], [2.53, 8.739, 9.809], [6.11, 3.183, 11.782], [2.775, 5.675, 11.686], [4.843, 3.44, 10.781], [1.352, 7.004, 6.486], [7.817, 1.752, 6.249], [5.42, 7.312, 5.399], [9.778, 3.491, 6.534], [10.361, 8.775, 10.206], [3.579, 0.453, 6.043], [8.945, 2.94, 11.885], [2.006, 3.444, 6.424], [3.777, 8.442, 10.803], [9.753, 10.49, 5.892], [1.272, 7.04, 8.12], [3.452, 7.151, 11.8], [5.799, 8.831, 5.965], [4.458, 9.666, 11.578], [2.869, 7.014, 5.938], [2.37, 8.036, 15.41], [7.788, 0.97, 9.015], [6.238, 1.427, 8.804], [0.658, 9.84, 6.388], [7.855, 4.551, 10.439], [2.009, 0.063, 5.833], [9.821, 6.335, 9.77], [0.725, 9.852, 7.997], [7.817, 0.336, 10.482], [8.389, 1.779, 14.07], [3.978, 0.544, 7.621], [3.627, 3.347, 6.246], [7.253, 4.935, 14.823], [1.299, 0.37, 10.447], [5.976, 8.555, 7.558], [4.214, 4.76, 5.647], [7.401, 4.099, 7.757], [1.992, 5.437, 13.097], [10.257, 7.062, 12.257], [4.173, 2.141, 10.031], [7.608, 3.857, 11.869], [0.777, 5.941, 9.214], [9.594, 2.055, 13.044], [2.246, 1.408, 12.656], [1.112, 9.536, 9.544], [7.669, 4.855, 13.175], [4.566, 9.791, 5.482], [4.319, 6.324, 6.142], [10.202, 0.678, 12.504], [1.839, 5.75, 10.399], [6.555, 4.148, 21.692], [9.143, 2.395, 22.79], [3.892, 9.397, 22.783], [2.341, 4.287, 17.734], [9.145, 9.395, 22.788], [7.996, 0.648, 23.216], [5.146, 5.896, 21.207], [2.425, 5.897, 21.403], [1.309, 4.148, 21.694], [7.543, 4.242, 18.0], [3.707, 7.7, 19.291], [10.167, 2.435, 19.125], [9.142, 5.894, 22.79], [5.186, 4.151, 23.167], [9.061, 7.943, 18.836], [8.231, 4.01, 15.753], [-0.064, 7.65, 23.156], [6.287, 4.056, 19.598], [8.662, 2.49, 17.721], [1.309, 7.648, 21.686], [6.702, 9.378, 17.442], [7.995, 4.148, 23.218], [2.615, 3.85, 15.55], [-0.064, 4.143, 23.164], [4.059, 2.465, 13.886], [1.047, 0.774, 19.521], [2.385, 7.567, 17.806], [2.223, 0.744, 17.682], [6.12, 2.579, 17.517], [6.558, 7.643, 21.688], [6.259, 0.729, 19.53], [2.422, 2.4, 21.406], [6.346, 7.633, 19.479], [3.492, 5.882, 17.452], [8.526, 0.502, 16.126], [-0.102, 2.39, 21.208], [4.827, 2.415, 19.137], [7.676, 5.894, 21.396], [6.209, 5.81, 17.618], [5.143, 2.406, 21.207], [6.559, 0.648, 21.688], [2.422, 9.398, 21.395], [-0.137, 9.409, 19.152], [5.185, 0.649, 23.155], [7.424, 0.744, 17.862], [7.369, 7.455, 17.757], [7.996, 7.641, 23.216], [9.041, 4.195, 19.431], [7.671, 2.4, 21.402], [2.746, 7.652, 23.213], [9.034, 0.441, 19.026], [3.893, 2.399, 22.793], [1.03, 7.605, 19.538], [1.306, 0.648, 21.689], [10.099, 7.791, 14.697], [2.745, 0.646, 23.214], [0.994, 5.915, 17.548], [-0.106, 9.399, 21.203], [5.186, 7.648, 23.159], [7.148, 0.238, 14.577], [4.737, 2.798, 15.754], [2.745, 4.151, 23.224], [3.894, 5.898, 22.792], [10.154, 5.952, 19.041], [5.145, 9.394, 21.2], [4.453, 9.383, 14.406], [0.2, 2.81, 14.013], [3.699, 4.115, 19.263], [-0.099, 5.893, 21.209], [0.748, 2.27, 17.313], [-0.064, 0.643, 23.162], [7.668, 9.395, 21.406], [8.711, 5.882, 17.638], [2.672, 0.282, 15.723], [6.79, 9.628, 11.641], [1.218, 9.421, 17.669], [9.447, 2.332, 15.867], [5.778, 4.327, 15.071], [5.643, 1.054, 15.538], [1.192, 7.629, 13.738], [1.04, 4.066, 19.409], [7.463, 6.518, 15.09], [4.822, 5.907, 19.125], [7.557, 9.086, 13.566], [4.954, 9.311, 19.05], [4.21, 0.466, 13.228], [2.258, 3.344, 13.734], [8.054, 7.87, 11.327], [8.505, 7.37, 13.56], [3.897, 8.994, 17.144], [3.752, 0.568, 18.99], [6.166, 0.618, 12.849], [3.498, 2.475, 17.413]]}, "run_times": ["melt and quench of 2 cells with the learned potential PET-MAD, 64 runs (165 atoms): 1,986 to 4,777 s each on 4 vCPUs (AMD EPYC, Intel Xeon).", "r²SCAN relaxation, 128 runs (165 atoms): 116 to 967 s each on 16 vCPUs (AMD EPYC, Intel Xeon).", "HSE06 single point, 4 runs (165 atoms): 430 to 681 s each on 16 vCPUs (AMD EPYC)."]}